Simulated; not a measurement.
{"formula": "YAuSi", "space_group": "P-6m2", "property": "optical response and colour of a metal", "method": {"name": "r²SCAN", "program": "dft", "known_error": "In our tests on 21 metals, its reflectance near 633 nm missed the measured one by 4 percentage points in the median, but by 19 to 28 in copper, TiN and AuAl₂, and in an earlier test by 38 in VN."}, "notes": ["The spectrum is that of independent particles, without local fields or spin–orbit coupling. The free electrons' damping isn't calculated, but taken as 0.1 eV. The transitions between bands are smeared by 0.1 eV, and their lifetimes, which would smooth peaks and dips, are left out.", "A reflectance is a flat surface's at normal incidence, and the colour is that of its mirror reflection in daylight. They and ε are means over polarisations. The film is free-standing and has that mean ε, and the sunlight is AM1.5G. The sphere is far smaller than the wavelength, and a value for a range is a mean over photon energy. The dip is the lowest clear local minimum from 390 to 750 nm, and its place is only rough.", "r²SCAN puts the filled d bands of Au too high, so any transitions from them begin too low, in a true metal by some tenths of an eV.", "The lowest plasmon is taken as the first energy at which ε₁ rises through zero with an ε₂ under 2, or under 5 if that zero is sharp. The strongest peak of energy loss can lie far higher. Over 8 eV ε₁ often grazes zero, so the plasmon can be many eV wide, and another zero could have counted. Its energy hasn't been tested against measurement."], "caution": "The crystal's structure or ground state is in some doubt; see the notes after the results.", "values": {"unscreened_plasma_energy_of_free_electrons_eV": 4.56, "least_unscreened_plasma_energy_over_polarisations_eV": 4.42, "polarisation_of_plasmon_and_onset": "none, as they are those of the mean ε", "lowest_plasmon_eV": 14.17, "interband_onset_eV": null, "reflectance_percent": {"450 nm": 24, "550 nm": 46, "633 nm": 56, "650 nm": 57}, "permittivity_at_633_nm": {"ε1": -6.7, "ε2": 12}, "dip_in_reflectance": {"wavelength_nm": 470, "reflectance_percent": 23}, "interband_ε2": {"0.5 eV": 10, "0.75 eV": 20, "1 eV": 22, "1.25 eV": 24, "1.5 eV": 19, "2 eV": 11, "3 eV": 6.9, "5 eV": 10}, "plasmonic_quality_−ε1/ε2_at_633_nm": 0.54, "colour_CIELAB": {"L*": 73, "a*": 5, "b*": 27, "C*": 27}, "sunlight_absorbed_by_an_opaque_piece_percent": 49, "daylight_through_a_10_nm_film_percent": 52, "width_of_hyperbolic_range_eV": 0.0, "absorption_of_a_small_sphere_in_water_um2_per_um3": {"400 to 700 nm": 23, "700 to 1350 nm": 7.1}, "mean_interband_ε2_from_800_to_2500_nm": 20}, "structure": {"cell": {"a": 4.219, "c": 4.044}, "sites": [["Y", "1a", 0, 0, 0], ["Au", "1d", "1/3", "2/3", 0.5], ["Si", "1f", "2/3", "1/3", 0.5]], "relaxed_in": "r²SCAN", "starting_structure": "a calculated one from the Alexandria database"}, "ground_state": {"method": "r²SCAN", "program": "dft", "energy_above_hull_meV_per_atom": 8, "magnetic_order": "none"}, "notes_on_the_results": {"notes": ["The free electrons' plasma energy is 4.56 eV (4.6 across c and 4.4 along c). The mean ε₁ first rises through zero at 2.40 eV, but with an ε₂ of 4.8 that is too damped to count as a plasmon. With such a loss a zero counts only if its width is under a fifth of its energy, and this one's width is 0.63 eV. The lowest zero that is sharp, or has little loss, is the plasmon at 14.17 eV.", "Up to 8 eV, the mean ε₂ of the transitions between bands has local peaks of 25 at 1.2 eV and 12 at 4.5 eV. It is already over 1 at 0.3 eV, the lowest energy that is looked at, so no onset is given. A clear window, in which it stays under 1 just above the plasmon, is looked for only where the plasmon lies under 5 eV.", "At 633 nm, by axis, ε is −9.4 + 16i across c and −1.4 + 6.0i along c. Depending on the polarisation, it reflects 64% across c and 40% along c, a contrast of 25 points by the unrounded values.", "Between 0.5 and 5 eV, a small sphere of it in water absorbs with its most prominent peak at 2.36 eV, where its cross-section for each volume is 39 μm² per μm³ and ε is −2.6 + 5.0i for the polarisation that absorbs most. The sphere's plasmon needs ε₁ near −3.5 and a small ε₂.", "From 5.86 eV to 6.69 eV, ε₁ is negative for one polarisation and positive for another, and that is the widest of several such stretches. But to count as hyperbolic it has to be larger in size than ε₂ in both, and no such range is 0.05 eV wide. Within that stretch it comes nearest at 6.48 eV, where ε is −3.4 + 6.6i across c and 2.3 + 6.6i along c.", "The remaining notes are on the crystal's structure and ground state.", "The crystal lies 8 meV per atom above another structure of this formula, a measured one (COD 1510299) in space group P6_3mc."]}, "run_times": {"this_property": ["r²SCAN single point with independent-particle optics (3 atoms, 1,100 k-points, 42 bands, k·p interpolation between the k-points): 37 s on 4 vCPUs (Intel Xeon)."]}}